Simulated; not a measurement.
{"formula": "BaHfCl6", "space_group": "C2/c", "property": "band gap", "method": {"name": "HSE06, without phonons or spin–orbit coupling, but for the values that name the coupling", "program": "dft"}, "notes": ["HSE06's band edges were sought on its k-mesh, at points where the ground state's bands lie at or near their edges, and where its own levels pointed to a narrower gap. So a place that symmetry doesn't fix is usually taken from those bands, and is only rough.", "The change that spin–orbit coupling makes to the gap is from HSE06 made self-consistent with it.", "Coordinates of k are in the reciprocal axes of the conventional cell."], "values": {"band_gap_eV": 5.22, "gap_type": "indirect", "valence_top_at": "near k = (0, 0.25, 0)", "conduction_bottom_at": "zone-boundary point k = (1, 0, 0)", "least_direct_gap_eV": 5.26, "least_direct_gap_at": "near k = (0.21, 0.04, −0.08)", "band_gap_with_spin_orbit_eV": 5.2, "least_direct_gap_with_spin_orbit_eV": 5.24}, "structure": {"cell": {"a": 9.969, "b": 8.488, "c": 10.71, "beta": 92.08}, "sites": [["Ba", "4e", 0, 0.5247, 0.25], ["Hf", "4c", 0.25, 0.25, 0], ["Cl", "8f", 0.028, 0.1754, 0.9199], ["Cl", "8f", 0.1836, 0.2149, 0.2176], ["Cl", "8f", 0.18, 0.4723, 0.5015]], "relaxed_in": "r²SCAN+rVV10", "starting_structure": "a guess, made by putting other elements into another crystal's structure, and relaxing or resizing it with learned potentials"}, "ground_state": {"method": "r²SCAN+rVV10", "program": "dft", "energy_above_hull_meV_per_atom": 0, "band_gap_eV": 4.3, "band_gap_with_spin_orbit_eV": 4.27, "magnetic_order": "none"}, "notes_on_the_results": {"on_the_method": {"known_error": "In our tests on ten ionic halides to which it gave 4 to 6 eV, HSE06 was 1.1 to 2.6 eV narrower than the measured band gap."}}, "run_times": {"this_property": ["HSE06 single point with band energies, 2 runs (16 atoms): 19 s (8 k-points, bands at 2 k-points) and 31 s (16 k-points, bands at 5 k-points) on 16 vCPUs (Intel Xeon).", "HSE06+SOC single point with band energies (16 atoms, 8 k-points, bands at 2 k-points): 1.8 min on 32 vCPUs (Intel Xeon).", "Together these used 72 vCPU-minutes."]}}